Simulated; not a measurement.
{"formula": "CoF2", "space_group": "Pnma", "property": "Bader charges", "method": {"name": "r²SCAN+U (U = 2.3 eV on Co), with Bader's analysis of the density", "program": "our DFT code", "known_error": "In our tests on over 100 crystals, our DFT code's and VASP's mean charges of an element differed by 0.01 e in the median, and by about 0.3 e at most, in perchlorates, where our DFT code's match a calculation with all the electrons."}, "notes": ["A Bader charge is not an oxidation state: in a salt it's usually smaller, and in an alloy it also counts how the atoms share the space.", "Our own script averages the atoms' charges, and gives any maximum of the density on a bond between two like atoms of a non-metal or metalloid to those atoms.", "The remaining notes are on the crystal's structure and ground state.", "In our tests on five chlorides and bromides, the gap in r²SCAN with a U was up to 1.5 eV too narrow. We have tested no fluoride, whose gap may be several eV too narrow.", "r²SCAN+U can choose the wrong magnetic order, or give one to a crystal that really has none."], "caution": "The crystal's structure or ground state is in some doubt; see the notes after the results.", "values": {"mean_charges_e": {"Co": 1.55, "F": -0.78}, "mean_basin_volumes_Å3": {"Co": 9.4, "F": 13.3}}, "structure": {"cell": {"a": 9.873, "b": 3.186, "c": 4.593}, "sites": [["Co", "4c", 0.1308, 0.25, 0.0967], ["F", "4c", 0.2586, 0.25, 0.4391], ["F", "4c", 0.486, 0.25, 0.7254]], "relaxed_in": "r²SCAN+U (U = 2.3 eV on Co)", "starting_structure": "a calculated one from the Alexandria database"}, "ground_state": {"method": "r²SCAN+U", "program": "our DFT code", "energy_above_hull_meV_per_atom": 42, "magnetic_order": "antiferromagnetic"}, "notes_on_the_results": {"notes": ["The remaining notes are on the crystal's structure and ground state.", "The crystal's relaxation moved far from the starting structure.", "The crystal lies 42 meV per atom above another structure of this formula, a measured one (COD 2103614) in space group P4_2/mnm."]}, "run_times": {"this_property": ["Our DFT code, r²SCAN+U single point with Bader charges (12 atoms, 270 k-points, spin-polarised): 37 s on 16 vCPUs (Intel Xeon)."]}}